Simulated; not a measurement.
{"formula": "C6H13NO2", "space_group": "P1", "property": "refractive index and optical absorption", "method": {"name": "r²SCAN+rVV10 by independent particles, moved to HSE06's gap, without excitons, local fields, phonons or spin–orbit coupling", "program": "dft", "known_error": "In our tests on three crystals of molecules or rare-gas atoms the refractive index was 6 to 9% too high, partly because their relaxed cells are denser than the measured ones."}, "notes": ["The onsets rest on HSE06's gap, which is too narrow in such crystals, and leave out excitons, which lower a real edge and so take back much of that error, or reverse it. In our two tests, that gap lay 0.3 and 0.4 eV above the measured edge of absorption.", "Coordinates of k are in the reciprocal axes of the conventional cell.", "The remaining notes are on the crystal's structure and ground state.", "In a crystal of molecules, the gap in r²SCAN+rVV10 was typically 35 to 45% narrower than by G₀W₀ in our tests."], "values": {"refractive_index_at_long_wavelengths": 1.58, "electronic_permittivity": 2.49, "refractive_index_at_589_nm": 1.59, "refractive_index_at_589_nm_by_polarisation": {"at 30° from c": 1.54, "at 18° from b": 1.59, "at 24° from a": 1.63}, "birefringence_at_long_wavelengths": 0.085, "birefringence_at_589_nm": 0.09, "abbe_number": 69, "onset_of_direct_absorption_at_1_per_μm_eV": 6.91, "onset_above_band_gap_eV": 0.09, "onset_of_direct_absorption_at_10_per_μm_eV": 7.8, "direct_absorption_at_589_nm_per_μm": 0, "efficiency_of_an_ideal_solar_cell_0.5_μm_thick_by_direct_absorption_percent": 0.0}, "structure": {"cell": {"a": 5.088, "b": 5.377, "c": 13.363, "alpha": 92.7, "beta": 98.01, "gamma": 111.28}, "sites": [["C", "1a", 0, 0, 0], ["C", "1a", 0.0039, 0.7222, 0.0183], ["C", "1a", 0.0583, 0.3545, 0.5651], ["C", "1a", 0.0744, 0.692, 0.1319], ["C", "1a", 0.3098, 0.9446, 0.1886], ["C", "1a", 0.6303, 0.0893, 0.6423], ["C", "1a", 0.6471, 0.978, 0.4605], ["C", "1a", 0.757, 0.0977, 0.7536], ["C", "1a", 0.7732, 0.8263, 0.7763], ["C", "1a", 0.8255, 0.079, 0.5662], ["C", "1a", 0.8058, 0.612, 0.1809], ["C", "1a", 0.8514, 0.5243, 0.2865], ["H", "1a", 0.1838, 0.4383, 0.6405], ["H", "1a", 0.2044, 0.3434, 0.5138], ["H", "1a", 0.1495, 0.5245, 0.1341], ["H", "1a", 0.169, 0.6927, 0.8864], ["H", "1a", 0.2103, 0.4748, 0.9683], ["H", "1a", 0.2264, 0.1043, 0.1975], ["H", "1a", 0.3565, 0.0269, 0.795], ["H", "1a", 0.3888, 0.9072, 0.2642], ["H", "1a", 0.4229, 0.807, 0.9891], ["H", "1a", 0.4278, 0.9156, 0.6254], ["H", "1a", 0.491, 1.0195, 0.1485], ["H", "1a", 0.4919, 0.7732, 0.4579], ["H", "1a", 0.5285, 0.1064, 0.4385], ["H", "1a", 0.5781, 0.2688, 0.6342], ["H", "1a", 0.5721, 0.3567, 0.8109], ["H", "1a", 0.6267, 0.1417, 0.8931], ["H", "1a", 0.6341, 0.4488, 0.1316], ["H", "1a", 0.654, 0.4623, 0.3184], ["H", "1a", 0.7823, 0.9807, 0.4035], ["H", "1a", 0.7374, 0.7823, 0.1849], ["H", "1a", 0.7943, 0.5702, 0.9869], ["H", "1a", 0.9273, 0.9374, 0.5887], ["H", "1a", 0.9692, 0.2564, 0.7729], ["H", "1a", 0.92, 0.3536, 0.2838], ["H", "1a", 0.9615, 0.4959, 0.538], ["H", "1a", 1.0136, 0.6851, 0.3396], ["O", "1a", 0.2163, 0.1656, 0.9721], ["O", "1a", 0.5557, 0.6583, 0.803], ["O", "1a", 0.7814, 0.0449, 0.0151], ["O", "1a", 0.9972, 0.7874, 0.7649], ["N", "1a", 0.2154, 0.6714, 0.9624], ["N", "1a", 0.5672, 0.1599, 0.8175]], "relaxed_in": "r²SCAN+rVV10", "starting_structure": "a measured one from the Crystallography Open Database"}, "ground_state": {"method": "r²SCAN+rVV10", "program": "dft", "energy_above_hull_meV_per_atom": 63, "magnetic_order": "none"}, "notes_on_the_results": {"notes": ["Every transition is moved up by 1.32 eV, which makes the least direct gap 6.88 eV, as in HSE06. The band gap in HSE06 is 6.82 eV, and without phonons nothing is absorbed between the two.", "The transition across r²SCAN+rVV10's least direct gap, at a point near k = (0.02, 0.31, 0.33), is weak: its Kane energy 2|p|²/m is 0.03 eV, as a mean over polarisations. The first transition at that point whose mean Kane energy is 1 eV or more lies 1.05 eV higher.", "The polarisations' onsets lie close together: their spread, from where one reaches 1 per μm to where all do, is 0.07 eV.", "Up to 14 eV, the mean ε₂, smoothed by 0.1 eV, has a peak of 2.4 at 7.9 eV.", "The remaining notes are on the crystal's structure and ground state.", "Its volume ends 6% smaller than in the measured structure from which it began. The calculation leaves out thermal and zero-point expansion."]}, "run_times": {"this_property": ["HSE06 single point with band energies (44 atoms, 24 k-points, bands at 8 k-points): 37 s on 16 vCPUs (AMD EPYC).", "r²SCAN+rVV10 single point with independent-particle optics (44 atoms, 50 k-points, 151 bands, k·p interpolation between the k-points): 36 s on 16 vCPUs (AMD EPYC).", "r²SCAN+rVV10 single point with independent-particle optics (44 atoms, 50 k-points, 1 k-point for the optics, 70 empty bands): 25 s on 16 vCPUs (AMD EPYC).", "Together these used 26 vCPU-minutes."]}}